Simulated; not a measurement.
{"formula": "Rb2Li2BaF7", "space_group": "I4/mmm", "property": "magnetic ordering temperature, exchange couplings and magnons", "method": {"name": "r²SCAN linear response, with a classical Monte Carlo", "program": "The DFT code and UppASD 6.0.2"}, "notes": ["These values belong to the calculated collinear order, which may well not be the real one, and another order would have others.", "The spins are turned slightly, with all the electrons free to relax, and the energy is mapped on E = −Σ J e·e over pairs of unit vectors, so a positive J favours parallel spins.", "The Curie–Weiss temperature is much rougher than an ordering temperature, and can have the wrong sign where couplings compete.", "A coupling's neighbours are the number of such pairs that an atom of its first site has, on average.", "An element's sites are numbered as they come in the structure.", "The remaining notes are on the crystal's structure and ground state.", "r²SCAN can give a metal moments that are too large, or that the real one lacks, and can choose the wrong order."], "caution": "Some of these results are doubtful; see the notes after them.", "values": {"curie_temperature_K": 73, "mean_field_temperature_K": 108, "curie_weiss_temperature_K": 100, "model_keeps_the_order": true, "magnon_bandwidth_meV": 726, "spin_wave_stiffness_meV_Å2": 452, "exchange_stiffness_pJ_per_m": 1.0, "mean_spins_with_what_they_induce_μB": {"F1": 0.15, "F2": 0.16, "F3": 0.13}, "chief_couplings": [{"pair": "F1–F3", "distance_Å": 2.76, "neighbours": 8, "J_meV": 5.08}, {"pair": "F3–F3", "distance_Å": 2.85, "neighbours": 4, "J_meV": 2.69}, {"pair": "F3–F3", "distance_Å": 3.77, "neighbours": 1, "J_meV": -1.07}, {"pair": "F3–F3", "distance_Å": 4.02, "neighbours": 2, "J_meV": -1.53}, {"pair": "F3–F3", "distance_Å": 4.02, "neighbours": 2, "J_meV": -0.31}, {"pair": "F3–F3", "distance_Å": 5.52, "neighbours": 2, "J_meV": 1.22}, {"pair": "F3–F3", "distance_Å": 5.52, "neighbours": 2, "J_meV": 0.82}, {"pair": "F2–F3", "distance_Å": 2.96, "neighbours": 4, "J_meV": 3.86}, {"pair": "F2–F2", "distance_Å": 3.96, "neighbours": 4, "J_meV": 0.02}, {"pair": "F2–F2", "distance_Å": 5.69, "neighbours": 4, "J_meV": 1.23}, {"pair": "F1–F1", "distance_Å": 4.02, "neighbours": 4, "J_meV": -1.3}, {"pair": "F1–F2", "distance_Å": 4.06, "neighbours": 2, "J_meV": -2.19}]}, "structure": {"cell": {"a": 4.025, "c": 21.739}, "sites": [["Rb", "4e", 0, 0, 0.1816], ["Li", "4e", 0, 0, 0.4038], ["Ba", "2a", 0, 0, 0], ["F", "2b", 0, 0, 0.5], ["F", "4e", 0, 0, 0.3132], ["F", "8g", 0, 0.5, 0.0867]], "relaxed_in": "r²SCAN", "starting_structure": "a calculated one from the Alexandria database"}, "ground_state": {"method": "r²SCAN", "program": "dft", "energy_above_hull_meV_per_atom": 38, "magnetic_order": "ferromagnetic", "kind_of_order_is_decided_in_this_method": false}, "notes_on_the_results": {"notes": ["No d or f shell in it has a moment of over 0.25 μB, so the model takes the atoms with the largest moments for its spins. Such moments needn't act as rigid spins, so its temperatures may be far off.", "An oxide or a halide without a gap is often a false metal, whose couplings can be far from the real crystal's.", "In this calculation it is a metal.", "All of one atom's couplings add up to: F1 +34.8, F2 +19.1, F3 +28.6 meV. The model fades them out between 12 and 24 Å, and each sum is of the faded ones, though the chief couplings are given whole.", "In the model this order is stable against every small turn, so no spiral, canting or other order lies lower.", "Moments this small change their size as they turn, which the model leaves out, so the temperatures may be wrong by a factor of two or more.", "The magnons are from linear spin-wave theory without anisotropy. Their stiffness is the geometric mean of three principal values that run from 180 to 710 meV Å². The higher magnons would be broadened by the electrons' spin flips. The model holds these small moments at a fixed size, so its magnons may be far off.", "The response is on a k-mesh of 576 points, with a smearing of 0.1 eV.", "A metal's distant couplings converge slowly. In our test on 142 metals of up to 16 atoms, by the force theorem, a k-mesh 1.5 times as fine, with the couplings faded out by 36 Å, changed the mean-field temperature by a median 1%. It changed those stiffnesses and magnon speeds that we would give as values by a median 3%, and one in ten by over 14%, and it reversed the order's stability against small turns in 9 of the metals.", "The remaining notes are on the crystal's structure and ground state.", "The magnetic order is undecided, since the lowest states are too close to rank with confidence.", "The ground state's Fermi level lies about 0.1 eV below a gap of about 7.8 eV, with 1 hole between them for every 12 atoms. The crystal's carriers and moments are those of holes in its anions' p bands. A functional without exact exchange spreads such holes too far, and so can a hybrid on the same symmetric structure. A real crystal would probably trap them, on single anions or in bonds between two, and not be a magnetic metal."]}, "run_times": {"this_property": ["r²SCAN single point (12 atoms, 100 k-points, spin-polarised, light settings): 15 s on 4 vCPUs (Intel Xeon).", "r²SCAN single point with exchange couplings (12 atoms, 576 k-points, spin-polarised): 5.0 min on 8 vCPUs (Intel Xeon).", "UppASD, classical Heisenberg Monte Carlo temperature scan with the model's ground state and spin waves (7 spins and 7,959 couplings per cell, supercells of some thousands of spins): 11 min on 2 vCPUs (AMD EPYC).", "Together these used 63 vCPU-minutes."]}}